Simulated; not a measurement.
{"formula": "Ge5Se4S", "space_group": "C2/m", "property": "Seebeck coefficient against doping and temperature", "of": {"carriers": "electrons"}, "method": {"name": "Boltzmann equation at a constant relaxation time, on HSE06's bands with spin–orbit coupling, as our own script fitted them to its levels and r²SCAN's", "program": "The DFT code and BoltzTraP2 26.3.1", "known_error": "In our tests on five undoped semimetals at 300 K, it had the wrong sign in two, and missed the measured coefficients by 8 to 79 μV/K, while it gave another, Fe₂VAl, a false gap of about 1 eV. In later tests with the DFT code on ScAs and WSi₂, whose bands overlap by over 1 eV, it had the right signs, and missed their small coefficients by up to 7 μV/K. In our tests on 16 doped crystals with gaps under 1 eV in r²SCAN, it missed 66 measured coefficients by 20 μV/K in the median, and nine in ten by under 70."}, "notes": ["BoltzTraP2 interpolated the bands from 623 k-points that symmetry leaves distinct, and misses further points near the edges by about 9 meV.", "The undoped values hang on the gap, and the coefficient above all on the assumption that electrons and holes have the same relaxation time.", "Each mass is that of one parabolic band with as many electrons and the same conductivity or Seebeck coefficient. Those are of the electrons alone, and count the undoped crystal's own among them.", "The values without an axis are for grains of all orientations side by side. In so low a symmetry the axes are the conductivity's principal ones, which are found anew at each doping and temperature.", "While one sign of carrier conducts, the coefficient depends on how the relaxation time changes with energy, and not on its length. The second set of values has scattering in proportion to the density of states, which in doped crystals missed measurements by more, nearly always falling short, and sometimes had the wrong sign.", "Doping only moves the Fermi level in the static crystal's bands, which is crude at 10²¹ per cm³. Phonon drag and polarons are left out, and whether the crystal can be so doped or so heated isn't calculated."], "caution": "Some of these results are doubtful; see the notes after them.", "structure": {"cell": {"a": 13.07, "b": 3.947, "c": 9.663, "beta": 119.5}, "sites": [["Ge", "2a", 0, 0, 0], ["Ge", "4i", 0.1965, 0, 0.7944], ["Ge", "4i", 0.4025, 0, 0.5953], ["Se", "4i", 0.1983, 0, 0.3027], ["Se", "4i", 0.3979, 0, 0.0983], ["S", "2c", 0, 0, 0.5]], "relaxed_in": "r²SCAN", "starting_structure": "a calculated one from the Alexandria database"}, "values": {"net_doping_per_cm3": [1e+18, 1e+19, 1e+20, 1e+21], "seebeck_coefficient_microvolt_per_K": {"300 K": [-322, -191, -85, -33], "600 K": [26, -247, -157, -69], "900 K": [48, -90, -210, -104]}, "seebeck_coefficient_with_scattering_by_density_of_states_microvolt_per_K": {"300 K": [-125, -98, -31, 2], "600 K": [161, 7, -65, -3], "900 K": [123, 116, -57, -14]}, "seebeck_coefficient_by_axis_microvolt_per_K": {"best conducting": {"300 K": [-319, -188, -84, -34], "600 K": [25, -245, -159, -71], "900 K": [49, -87, -212, -106]}, "second": {"300 K": [-325, -192, -86, -34], "600 K": [22, -250, -153, -70], "900 K": [44, -95, -205, -104]}, "third": {"300 K": [-323, -193, -86, -31], "600 K": [30, -247, -159, -65], "900 K": [51, -87, -212, -100]}}, "conductivity_over_relaxation_time_1e18_per_ohm_m_s": {"300 K": [0.21, 1.8, 15, 110], "600 K": [1.0, 1.8, 14, 100], "900 K": [3.3, 3.2, 13, 99]}, "conductivity_over_relaxation_time_by_axis_1e18_per_ohm_m_s": {"best conducting": {"300 K": [0.22, 1.9, 15, 110], "600 K": [1.0, 1.8, 14, 110], "900 K": [3.3, 3.3, 14, 100]}, "second": {"300 K": [0.21, 1.8, 15, 110], "600 K": [1.0, 1.8, 14, 100], "900 K": [3.3, 3.3, 13, 100]}, "third": {"300 K": [0.19, 1.7, 14, 100], "600 K": [0.99, 1.7, 14, 98], "900 K": [3.2, 3.2, 13, 94]}}, "undoped_seebeck_coefficient_microvolt_per_K": {"300 K": 152, "600 K": 87, "900 K": 63}, "undoped_seebeck_coefficient_with_scattering_by_density_of_states_microvolt_per_K": {"300 K": 258, "600 K": 161, "900 K": 122}, "undoped_seebeck_coefficient_by_axis_microvolt_per_K": {"best conducting": {"300 K": 149, "600 K": 87, "900 K": 64}, "second": {"300 K": 148, "600 K": 84, "900 K": 59}, "third": {"300 K": 159, "600 K": 91, "900 K": 65}}, "undoped_conductivity_over_relaxation_time_1e18_per_ohm_m_s": {"300 K": 0.095, "600 K": 1.1, "900 K": 3.4}, "undoped_conductivity_over_relaxation_time_by_axis_1e18_per_ohm_m_s": {"best conducting": {"300 K": 0.099, "600 K": 1.1, "900 K": 3.4}, "second": {"300 K": 0.094, "600 K": 1.1, "900 K": 3.4}, "third": {"300 K": 0.093, "600 K": 1.1, "900 K": 3.3}}, "undoped_carriers_of_each_sign_per_cm3": {"300 K": 1.2e+17, "600 K": 1.8e+18, "900 K": 7.1e+18}, "fermi_level_above_the_conduction_band_bottom_eV": {"300 K": [-0.03, 0.04, 0.17, 0.45], "600 K": [-0.1, -0.02, 0.14, 0.43], "900 K": [-0.13, -0.08, 0.1, 0.41]}, "conductivity_mass_in_electron_masses": {"300 K": [0.15, 0.16, 0.19, 0.26], "600 K": [0.18, 0.18, 0.2, 0.27], "900 K": [0.2, 0.2, 0.22, 0.28]}, "seebeck_mass_in_electron_masses": {"300 K": [0.36, 0.41, 0.65, 1.1], "600 K": [0.54, 0.56, 0.71, 1.2], "900 K": [0.71, 0.71, 0.81, 1.3]}, "highest_power_factor_over_relaxation_time_1e10_W_per_m_K2_s": {"300 K": 12, "600 K": 49, "900 K": 110}, "doping_at_that_power_factor_per_cm3": {"300 K": 3e+20, "600 K": 1e+21, "900 K": 1e+21}, "seebeck_coefficient_at_that_power_factor_microvolt_per_K": {"300 K": -56, "600 K": -69, "900 K": -104}, "with_a_coefficient_of_at_least_100_microvolt_per_K": {"highest_power_factor_over_relaxation_time_1e10_W_per_m_K2_s": {"300 K": 10, "600 K": 42}, "doping_at_that_power_factor_per_cm3": {"300 K": 7e+19, "600 K": 3e+20}, "seebeck_coefficient_at_that_power_factor_microvolt_per_K": {"300 K": -100, "600 K": -101}}, "gap_of_these_bands_eV": 0.14}, "ground_state": {"method": "r²SCAN", "program": "dft", "energy_above_hull_meV_per_atom": 120, "magnetic_order": "none"}, "notes_on_the_results": {"notes": ["The bands are r²SCAN's, corrected by a fit to HSE06's own levels at 41 k-points. Near the edges the fit misses a point that is left out of it by about 7 meV, on average.", "The bands have a gap of 0.14 eV, against a gap of 0.03 eV in r²SCAN with spin–orbit coupling. A narrow gap or an overlap can change much with the method, and these results with it. HSE06 was made self-consistent on a thin k-mesh, which can widen a narrow gap by about 0.05 eV.", "Within 0.3 eV of their bottom, the conduction bands have minima at the zone-boundary point k = (0, 0, 0.5) (one valley), at the zone-boundary point k = (0.5, 0.5, −0.5) (2 valleys, 0.01 eV higher) and at the zone-boundary point k = (1, 0, −0.5) (one valley, 0.01 eV higher). Here k is in the reciprocal axes of the conventional cell. Valleys with a barrier of under 15 meV between them count as one.", "If the real crystal has a gap, even HSE06 may leave it too narrow or closed, since the structure was relaxed without one, which can move the bonds that set it.", "The undoped crystal's own electrons and holes change the coefficient by 10 μV/K or more up to 10¹⁸ per cm³ at 300 K, up to 10¹⁹ at 600 K and up to 10¹⁹ at 900 K, and the second set's often at heavier doping and lower temperature too. Those values, of which some even have their sign reversed, hang on the gap, and on giving electrons and holes the same relaxation time.", "The highest power factor is sought among the dopings of 10¹⁷ to 10²¹ per cm³ that give the coefficient the carriers' own sign, and leave the Fermi level within 0.5 eV of the gap. At 600 and 900 K it is still rising at one of those limits. At 300 and 600 K its coefficient is under 100 μV/K in size, so the carriers' own conduction of heat would leave a poor thermoelectric.", "The remaining notes are on the crystal's structure and ground state.", "The ground state's bands, in r²SCAN, touch or overlap only slightly, and that functional can close a real gap."]}, "run_times": {"this_property": ["r²SCAN+SOC single point with band energies, 12 runs (10 atoms, 108 k-points): from 13 s (bands at 15 k-points) to 42 s (bands at 90 k-points) on 16 vCPUs (AMD EPYC), summing to 5.2 min.", "Gaussian-process model of a hybrid's correction to the bands, 3 runs: 1 to 2 s each on 4 vCPUs (Intel Xeon), summing to 5 s.", "HSE06+SOC single point with band energies, 3 runs (10 atoms, 24 k-points, light settings): from 1.7 min (bands at 9 k-points) to 2.3 min (bands at 12 k-points) on 16 vCPUs (AMD EPYC), summing to 5.7 min.", "BoltzTraP2, band interpolation and Boltzmann transport (10 atoms, 9 bands, 623 irreducible k-points): 30 s on 4 vCPUs (Intel Xeon).", "BoltzTraP2, band interpolation and search for valleys (10 atoms, 9 bands, 623 irreducible k-points): 23 s on 4 vCPUs (Intel Xeon).", "Together these used 3.0 vCPU-hours."]}}